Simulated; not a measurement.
{"material": "amorphous SiO₂/largely crystalline HfO₂ with an oxide layer of 75% P and 25% Ba", "family": "dipole layers between amorphous silica and largely crystalline hafnia", "design": {"dopant": "P", "codopant": "Ba", "share": 25}, "added_cations_1e14_per_cm2": {"Ba": 1.81, "P": 5.44}, "method": "Learned potentials made this structure. NEP89 quenched the two films, and PET-MAD relaxed them, and then, with every mass set to 25 u, melted the middle of the stack at 5000 K, held it at 3200 K for 4.5 ps, cooled it to 1400 K in 9 ps and then to 100 K, and relaxed it. r²SCAN at 500 eV (PAW, Γ point, dipole correction) then relaxed it for up to 12 steps, towards 0.12 eV/Å. Atoms tagged 0 stayed where the potentials put them, and those tagged 2 moved as one body. The undoped stacks' and crystalline oxides' values were calculated beforehand in the DFT code, with the same PAW files. A threshold shift is the vacuum step of a blank, which is the same stack with a layer of HfO₂, less this stack's. In trials with P alone, no chain of bonds joined the silica to the hafnia in 3 of 16 cells. The shift of such a cell is that of two separate faces with the oxide between them, and not of a bonded gate stack.", "check_against_measurements": "This method missed its check: for six elements, differences between mean shifts were 0.32 V off, where 0.25 was allowed and predicting no change gives 0.44. That supports a large change's direction, and not its size. The other quantities are unchecked. No measured shift was compared for Ba. No measured shift was compared for P.", "limits": "There is no silicon channel, gate metal or fixed charge, and the layer was put at the interface by hand. The potentials have no explicit long-range electrostatics. PET-MAD's energies favour large dipoles more than r²SCAN's do, so it probably exaggerates differences between layers. The slab's free faces can set its gap. The melt's height is fixed by an assumed volume for each oxide, which the added thickness mostly repeats.", "note": "This is one small glass. Its step scatters from glass to glass by 0.6 to 1.2 V, depending on the layer, so only the mean of many is a prediction. A state's shares are as the DFT code divides it among the atoms, and another division would give other shares.", "zero_of_the_shifts": "The blank only adds HfO₂ to HfO₂, which should shift nothing, yet its vacuum step lies 0.26 ± 0.05 V from that of the stack with no layer, for an unknown cause. So the zero of these shifts is unsure by about that much, and those from the blank were mostly more negative than the measured ones.", "threshold_shift_of_all_cells_V": {"mean": -0.817, "standard_error": 0.097, "cells": 127, "mean_from_the_stack_with_no_layer": -0.553}, "r2SCAN": {"vacuum_step_hafnia_less_silica_eV": -0.762, "slab_gap_eV": 4.223, "highest_filled_state_shares": {"O": 0.95, "Si": 0.0, "Hf": 0.05, "P": 0.0, "Ba": 0.0}, "lowest_empty_state_shares": {"O": 0.37, "Si": 0.0, "Hf": 0.62, "P": 0.01, "Ba": 0.0}, "threshold_shift_V": -0.505, "largest_force_left_eV_per_angstrom": 0.167, "dopants": {"Ba": {"effective_coordination_number": 6.7, "oxygen_bond_angstrom": 2.792, "share_of_its_oxygens_on_Si": 0.15, "share_of_its_oxygens_on_Hf": 0.54}, "P": {"effective_coordination_number": 3.89, "oxygen_bond_angstrom": 1.537, "share_of_its_oxygens_on_Si": 0.17, "share_of_its_oxygens_on_Hf": 0.61}}, "Si_O_Si_bridges": 43, "oxygens_on_one_Si": 10, "O_O_bonds": 0}, "structure_from_the_learned_potentials": {"cell_angstrom": [10.5, 10.5, 30.0], "elements": "O O Si O O O O O O Si Si O Si Si Si O O O Si O O O Si O O O Si Si O O Si O O O Si O Si O O Si O O O O O Si O Si O Si Si O O Si Si Si O O O O O Si O O O O Si Si O O O O Hf O O Hf Hf O O Hf O O O Hf O O O O O O O O O Hf O O O Hf Hf O O Hf O Hf O O Hf O Hf O Hf O O O Hf O Hf Hf O O O O O Hf Hf O Hf Hf Hf Hf O O O O O O Hf O O O O Hf O O O P O P O O P O O P O O Ba O O O P O O O O O O Ba P", "tags": "0111101110000010111110111110000101101110001000100110001101101110110101012112212111112221121122221122211112222121211112222211211211111122112222221111111111111111111111111", "positions_angstrom": [[4.499, 5.243, 7.976], [1.818, 2.683, 9.911], [5.366, 5.144, 12.237], [7.825, 7.892, 13.261], [1.573, 6.183, 11.638], [5.368, 9.921, 7.806], [6.801, 5.588, 12.921], [9.515, 0.366, 9.833], [9.553, 9.138, 11.816], [0.792, 3.009, 8.627], [7.914, 2.068, 6.352], [8.447, 5.785, 8.486], [2.76, 0.124, 5.612], [0.438, 2.083, 5.842], [7.861, 6.97, 9.427], [2.792, 8.955, 5.199], [1.344, 4.889, 13.856], [0.851, 9.002, 9.952], [0.725, 6.063, 13.02], [8.121, 6.527, 10.94], [2.79, 8.452, 11.721], [0.823, 3.657, 5.457], [2.01, 0.098, 14.64], [6.032, 1.027, 9.77], [8.754, 8.355, 9.313], [7.976, 1.965, 11.204], [1.644, 2.002, 11.436], [3.788, 9.513, 8.0], [1.086, 4.467, 7.908], [6.609, 2.054, 5.347], [2.963, 7.455, 6.029], [6.237, 7.026, 9.147], [4.731, 3.863, 5.722], [5.536, 1.269, 12.165], [4.978, 5.965, 9.381], [4.02, 1.155, 5.194], [3.058, 6.873, 11.466], [9.606, 5.967, 12.946], [3.49, 0.318, 14.119], [8.201, 5.135, 7.029], [9.337, 1.757, 5.599], [6.716, 5.608, 6.46], [0.031, 2.04, 11.712], [8.079, 3.522, 7.056], [2.84, 0.066, 7.231], [6.01, 0.874, 8.222], [5.491, 4.98, 10.597], [5.057, 2.26, 5.88], [9.622, 5.495, 6.258], [9.437, 1.848, 10.515], [6.719, 0.929, 11.193], [3.342, 8.028, 7.506], [1.396, 0.926, 5.152], [5.08, 5.308, 6.447], [2.257, 9.52, 10.624], [8.107, 6.454, 12.527], [7.493, 1.018, 7.543], [2.075, 0.447, 11.329], [4.21, 6.302, 12.47], [1.676, 6.366, 6.046], [3.626, 6.657, 9.963], [8.192, 9.352, 12.677], [9.817, 2.941, 9.375], [4.261, 6.503, 5.649], [3.441, 9.654, 9.554], [9.092, 3.286, 17.432], [0.707, 5.04, 6.396], [9.771, 9.306, 10.191], [0.707, 1.94, 7.424], [2.381, 2.512, 12.819], [5.08, 1.998, 7.493], [7.161, 9.907, 11.561], [9.004, 4.692, 23.309], [5.47, 9.919, 21.188], [7.393, 5.407, 19.087], [3.753, 2.105, 24.415], [7.253, 2.106, 24.417], [3.701, 2.322, 17.714], [5.502, 6.054, 24.79], [10.4, 6.919, 17.562], [1.996, 9.973, 21.19], [1.909, 7.165, 17.25], [9.105, 4.957, 21.227], [9.029, 8.902, 19.512], [0.249, 8.828, 23.033], [9.005, 3.249, 24.839], [3.752, 8.827, 23.03], [7.679, 4.168, 15.514], [8.54, 7.576, 20.85], [3.756, 6.106, 22.831], [1.411, 1.296, 15.467], [10.441, 5.4, 18.991], [7.247, 8.826, 23.032], [8.997, 9.94, 23.316], [7.25, 6.107, 22.831], [8.998, 0.806, 24.789], [1.863, 4.885, 21.185], [0.489, 6.342, 20.764], [5.5, 9.944, 23.319], [7.257, 3.577, 23.023], [2.002, 3.247, 24.833], [0.54, 0.865, 20.56], [7.622, 2.36, 19.539], [1.536, 3.218, 14.806], [4.944, 3.824, 13.001], [0.253, 6.108, 22.83], [5.505, 4.694, 23.308], [5.501, 0.809, 24.796], [0.249, 7.351, 24.419], [0.292, 7.894, 19.401], [3.751, 7.352, 24.419], [4.936, 1.418, 19.641], [8.997, 8.495, 24.844], [5.577, 4.869, 21.26], [8.834, 1.328, 18.201], [2.41, 7.282, 20.902], [6.918, 6.362, 20.767], [0.251, 2.104, 24.413], [2.0, 6.052, 24.786], [3.755, 3.576, 23.021], [2.001, 0.805, 24.786], [0.249, 0.857, 22.83], [5.14, 7.325, 20.588], [4.605, 1.996, 13.642], [7.247, 7.351, 24.42], [9.638, 5.462, 16.347], [8.893, 4.124, 19.464], [2.0, 9.939, 23.314], [6.853, 0.784, 20.619], [3.742, 5.587, 20.654], [4.364, 7.614, 16.763], [8.99, 10.425, 21.117], [10.124, 2.416, 19.738], [7.516, 10.357, 18.943], [3.758, 0.857, 22.832], [2.0, 8.494, 24.842], [3.648, 8.836, 20.71], [8.646, 7.825, 17.881], [7.248, 0.857, 22.833], [0.253, 3.577, 23.019], [5.498, 8.498, 24.848], [2.004, 4.691, 23.308], [9.001, 6.054, 24.788], [5.503, 3.251, 24.834], [10.285, 8.216, 15.777], [3.311, 7.371, 17.822], [2.383, 1.604, 19.728], [0.87, 8.555, 14.815], [10.056, 3.284, 15.156], [6.706, 9.415, 15.72], [7.318, 0.202, 15.226], [10.273, 0.038, 18.824], [3.353, 8.715, 18.695], [3.642, 3.589, 16.703], [8.198, 10.424, 13.93], [3.694, 2.825, 15.331], [6.662, 6.415, 16.435], [3.622, 6.175, 18.709], [3.8, 3.699, 19.774], [0.702, 9.829, 13.89], [3.7, 2.274, 19.364], [1.187, 7.407, 13.87], [4.756, 4.525, 16.886], [8.249, 0.835, 16.284], [6.18, 1.21, 14.887], [2.173, 4.057, 16.625], [2.15, 9.147, 15.532], [4.55, 10.264, 16.822], [9.064, 4.051, 16.033]]}, "structure_after_r2SCAN": {"cell_angstrom": [10.5, 10.5, 30.0], "elements": "O O Si O O O O O O Si Si O Si Si Si O O O Si O O O Si O O O Si Si O O Si O O O Si O Si O O Si O O O O O Si O Si O Si Si O O Si Si Si O O O O O Si O O O O Si Si O O O O Hf O O Hf Hf O O Hf O O O Hf O O O O O O O O O Hf O O O Hf Hf O O Hf O Hf O O Hf O Hf O Hf O O O Hf O Hf Hf O O O O O Hf Hf O Hf Hf Hf Hf O O O O O O Hf O O O O Hf O O O P O P O O P O O P O O Ba O O O P O O O O O O Ba P", "tags": "0111101110000010111110111110000101101110001000100110001101101110110101012112212111112221121122221122211112222121211112222211211211111122112222221111111111111111111111111", "positions_angstrom": [[4.499, 5.243, 7.976], [1.831, 2.644, 9.861], [5.25, 5.078, 12.324], [7.563, 7.89, 13.135], [1.492, 6.208, 11.77], [5.368, 9.921, 7.806], [6.725, 5.514, 12.91], [9.497, 0.357, 9.79], [9.34, 9.217, 11.809], [0.792, 3.009, 8.627], [7.914, 2.068, 6.352], [8.447, 5.785, 8.486], [2.76, 0.124, 5.612], [0.438, 2.083, 5.842], [7.814, 6.911, 9.466], [2.792, 8.955, 5.199], [0.9, 4.415, 13.508], [0.734, 8.898, 9.991], [0.597, 5.898, 13.086], [8.143, 6.395, 10.942], [2.743, 8.423, 11.715], [0.823, 3.657, 5.457], [1.781, -0.222, 14.339], [5.956, 1.093, 9.76], [8.627, 8.342, 9.356], [7.956, 1.968, 11.17], [1.624, 1.943, 11.356], [3.788, 9.513, 8.0], [1.086, 4.467, 7.908], [6.609, 2.054, 5.347], [2.963, 7.455, 6.029], [6.181, 6.926, 9.251], [4.731, 3.863, 5.722], [5.487, 1.514, 12.165], [4.903, 5.881, 9.447], [4.02, 1.155, 5.194], [2.986, 6.839, 11.516], [9.492, 6.113, 13.063], [3.286, 0.111, 13.986], [8.201, 5.135, 7.029], [9.337, 1.757, 5.599], [6.716, 5.608, 6.46], [0.02, 2.025, 11.673], [8.079, 3.522, 7.056], [2.84, 0.066, 7.231], [6.01, 0.874, 8.222], [5.343, 4.864, 10.676], [5.057, 2.26, 5.88], [9.622, 5.495, 6.258], [9.414, 1.834, 10.486], [6.625, 1.032, 11.198], [3.342, 8.028, 7.506], [1.396, 0.926, 5.152], [5.08, 5.308, 6.447], [2.166, 9.436, 10.592], [7.99, 6.442, 12.528], [7.493, 1.018, 7.543], [1.94, 0.363, 11.27], [4.14, 6.289, 12.519], [1.676, 6.366, 6.046], [3.533, 6.567, 10.006], [7.961, 9.369, 12.648], [9.814, 2.939, 9.36], [4.261, 6.503, 5.649], [3.366, 9.602, 9.539], [8.484, 3.171, 17.472], [0.707, 5.04, 6.396], [9.664, 9.297, 10.206], [0.707, 1.94, 7.424], [2.446, 2.427, 12.662], [5.08, 1.998, 7.493], [6.942, 9.982, 11.56], [8.277, 4.556, 23.325], [4.783, 9.795, 21.2], [6.725, 5.275, 19.064], [3.026, 1.97, 24.431], [6.526, 1.97, 24.433], [3.053, 2.1, 17.734], [4.775, 5.919, 24.806], [9.85, 6.816, 17.568], [1.292, 9.823, 21.207], [1.384, 7.075, 17.292], [8.344, 4.848, 21.24], [8.339, 8.761, 19.466], [-0.478, 8.693, 23.049], [8.278, 3.114, 24.855], [3.025, 8.692, 23.046], [7.268, 3.959, 15.414], [7.766, 7.482, 20.8], [3.03, 5.97, 22.847], [0.908, 1.021, 14.791], [9.787, 5.298, 19.021], [6.52, 8.691, 23.048], [8.27, 9.805, 23.332], [6.524, 5.972, 22.847], [8.271, 0.67, 24.805], [1.154, 4.754, 21.205], [-0.179, 6.227, 20.786], [4.773, 9.809, 23.335], [6.53, 3.442, 23.039], [1.275, 3.112, 24.848], [-0.136, 0.727, 20.601], [6.968, 2.234, 19.588], [1.107, 2.98, 14.767], [4.771, 3.867, 13.235], [-0.474, 5.973, 22.846], [4.778, 4.558, 23.324], [4.774, 0.674, 24.812], [-0.478, 7.216, 24.435], [-0.38, 7.788, 19.425], [3.024, 7.216, 24.435], [4.271, 1.327, 19.713], [8.27, 8.36, 24.86], [4.866, 4.704, 21.267], [8.208, 1.209, 18.266], [1.728, 7.142, 20.859], [6.222, 6.187, 20.779], [-0.476, 1.969, 24.429], [1.273, 5.917, 24.802], [3.028, 3.441, 23.037], [1.274, 0.67, 24.802], [-0.478, 0.722, 22.846], [4.456, 7.183, 20.668], [4.328, 1.959, 13.601], [6.52, 7.216, 24.436], [9.098, 5.331, 16.379], [8.23, 4.011, 19.48], [1.273, 9.804, 23.33], [6.191, 0.644, 20.647], [3.048, 5.438, 20.667], [3.866, 7.447, 16.794], [8.262, 10.287, 21.121], [9.455, 2.286, 19.779], [6.836, 10.236, 18.916], [3.031, 0.722, 22.848], [1.273, 8.359, 24.858], [2.985, 8.706, 20.738], [8.089, 7.711, 17.783], [6.521, 0.722, 22.849], [-0.474, 3.442, 23.035], [4.771, 8.363, 24.864], [1.277, 4.556, 23.324], [8.274, 5.919, 24.804], [4.776, 3.116, 24.85], [9.996, 8.04, 15.705], [2.799, 7.248, 17.85], [1.704, 1.452, 19.744], [0.734, 8.212, 14.89], [9.697, 3.132, 15.325], [6.357, 9.252, 15.638], [6.961, 0.064, 15.211], [9.616, -0.099, 18.871], [2.85, 8.592, 18.706], [3.154, 3.342, 16.703], [7.926, 10.368, 13.959], [3.242, 2.534, 15.357], [6.14, 6.166, 16.429], [3.074, 6.032, 18.721], [3.058, 3.569, 19.741], [0.672, 9.198, 13.652], [3.017, 2.126, 19.386], [1.222, 6.864, 14.312], [4.297, 4.225, 16.948], [7.835, 0.684, 16.324], [5.827, 1.065, 14.885], [1.722, 3.896, 16.533], [1.865, 9.077, 15.587], [4.209, 10.094, 16.815], [8.595, 3.894, 16.065]]}, "run_times": ["melt and quench of 2 cells with the learned potential PET-MAD, 64 runs (169 atoms): 2,009 to 7,471 s each on 4 vCPUs (AMD EPYC, Intel Xeon).", "r²SCAN relaxation, 128 runs (169 atoms): 152 to 1,384 s each on 16 vCPUs (AMD EPYC, Intel Xeon).", "HSE06 single point, 4 runs (169 atoms): 619 to 763 s each on 16 vCPUs (AMD EPYC)."]}